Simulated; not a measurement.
{"material": "amorphous Al₆₅Si₃₅ oxynitride with 25% N", "nominal_atomic_percent": {"Al": 26.12, "N": 14.96, "O": 44.87, "Si": 14.06}, "how_its_cells_were_made": "The learned potential PET-MAD-S 1.6 cooled 6 melts of about 100 atoms (starting temperature 3500 to 4100 K) at 78 to 91 K/ps, with its pressure corrected to DFT's, to 45% of their starting temperature, and then to 300 K in a few ps. VASP, in r²SCAN+rVV10 without spin, then relaxed each glass's atoms and volume at 0 K. Springs kept the hot anions from pairing. So fast a quench leaves more disorder than a real glass has, and the composition may really crystallise or unmix.", "cell": "Number 1 of 6. One cell's values scatter about the glass's.", "atoms_in_the_cell": {"Al": 27, "N": 15, "O": 46, "Si": 14}, "structure": {"method": "A learned potential's quench, last relaxed in r²SCAN+rVV10 by our DFT code.", "cubic_cell_side_angstrom": 10.522, "positions_angstrom": {"Al": [[3.11, 6.84, 3.6], [0.26, 8.99, 2.24], [6.4, 10.21, 2.58], [0.8, 9.28, 7.66], [7.75, 2.15, 8.83], [8.57, 1.84, 3.67], [4.75, 7.45, 6.02], [10.14, 1.3, 9.24], [4.79, 4.35, 2.18], [3.72, 8.28, 8.55], [3.16, 10.43, 6.47], [7.93, 6.63, 5.83], [0.43, 1.0, 1.75], [5.71, 1.47, 5.56], [8.34, 0.81, 6.17], [0.64, 0.1, 4.92], [6.09, 9.22, 7.21], [0.9, 2.76, 6.51], [7.67, 5.21, 3.4], [8.31, 0.34, 0.73], [6.37, 8.88, 10.36], [9.9, 8.66, 9.96], [10.05, 6.48, 7.57], [9.7, 3.87, 2.3], [2.02, 4.63, 2.29], [0.53, 4.93, 5.03], [5.25, 1.57, 0.33]], "N": [[1.13, 10.46, 3.07], [4.33, 2.52, 4.59], [4.74, 7.31, 4.25], [6.17, 5.68, 2.34], [8.69, 1.79, 10.29], [3.47, 4.9, 3.39], [2.77, 8.34, 2.47], [9.91, 3.53, 5.77], [0.52, 9.07, 5.86], [9.88, 6.48, 5.72], [3.68, 1.73, 9.94], [7.51, 5.04, 10.22], [2.0, 3.97, 5.68], [7.42, 2.24, 5.41], [3.82, 6.76, 7.48]], "O": [[8.29, 6.18, 7.74], [7.56, 4.92, 5.35], [2.14, 6.09, 1.34], [5.98, 2.06, 9.14], [4.62, 4.82, 5.88], [4.41, 1.28, 7.09], [4.51, 9.16, 6.5], [5.21, 2.49, 1.95], [7.83, 0.65, 2.49], [2.53, 9.53, 7.91], [0.52, 4.59, 3.2], [1.64, 6.71, 4.63], [0.82, 8.33, 0.68], [7.85, 3.67, 7.78], [9.45, 0.67, 4.81], [5.62, 0.55, 3.9], [8.84, 1.2, 7.77], [5.46, 9.13, 8.86], [5.98, 7.23, 0.07], [9.87, 10.17, 1.25], [9.28, 7.06, 10.42], [5.86, 5.28, 8.17], [8.07, 9.36, 10.22], [2.51, 3.01, 1.71], [8.14, 3.52, 3.14], [0.06, 10.16, 9.04], [6.59, 7.68, 6.47], [3.66, 0.51, 2.36], [6.37, 8.53, 2.37], [6.78, 0.04, 6.4], [0.47, 5.27, 8.29], [3.93, 3.71, 8.07], [2.05, 3.91, 9.95], [10.17, 8.01, 3.48], [1.04, 1.56, 0.19], [1.48, 1.07, 6.25], [4.85, 4.69, 0.44], [8.91, 5.49, 2.01], [7.52, 6.93, 4.07], [10.13, 4.39, 0.14], [6.04, 0.03, 0.78], [3.22, 7.97, 10.19], [10.04, 2.18, 2.56], [10.5, 7.91, 8.38], [3.05, 10.12, 4.72], [0.41, 2.72, 8.4]], "Si": [[2.39, 2.51, 0.17], [8.97, 5.62, 0.39], [4.39, 5.18, 7.47], [3.51, 4.01, 4.94], [0.3, 7.68, 4.93], [0.6, 4.11, 9.31], [6.1, 5.72, 0.54], [6.08, 7.21, 3.29], [2.32, 7.65, 0.93], [7.37, 5.11, 8.52], [8.27, 3.58, 6.0], [4.51, 1.61, 3.23], [4.41, 2.23, 8.47], [2.74, 9.89, 3.16]]}}, "density": {"method": "The volume that VASP's r²SCAN+rVV10 gave after the learned potential's quench.", "known_error": "It was 4% from the measured density (root mean square) in 45 oxide glasses and dense films.", "g_per_cm3": 2.95}, "thermal_conductivity": {"method": "Calculated by the harmonic theory of Allen and Feldman, in r²SCAN+rVV10 without spin, by our plane-wave PAW DFT code. That relaxed the cell's atoms again at its volume, to 0.003 eV/Å, and found its force constants by perturbation theory, at 500 eV and Γ. They were interpolated to 4×4×4 wavevectors, with the long-ranged forces of the Born charges. A mode's diffusivity sums its couplings to the others by the heat flux, and we gave that sum's delta function a Gaussian's standard deviation of 1.5 meV, which is four spacings of the lower half of the modes. The modes have Bose–Einstein statistics, and the structure is frozen at every temperature. Anharmonicity, the long free paths of sound waves, any electrons' heat and a film's interfaces are left out.", "known_error": "It usually reads low, and it failed its check on films. For about 55 bulk oxide glasses at room temperature, it gave a median 0.8 of the measured value, and 0.65 to 1.1 for eight in ten. About a quarter of those were measured as diffusivities, which we multiplied by our own heat capacities. For 19 oxide and nitride films the median was 0.8 too, but that range was 0.5 to 1.6, and it predicted the changes between one laboratory's films no better than assuming none. In–Zn and In–Ga–Zn oxides read 0.45 to 0.75, and no oxide of Hf or Zr could be checked. Other temperatures are nearly unchecked, and the cold values can be much lower still, as Si₃N₄'s was at 100 K.", "at_300_k_w_per_m_k": 1.35, "along_x_y_and_z_at_300_k_w_per_m_k": [1.3, 1.37, 1.38], "by_temperature_w_per_m_k": {"100 K": 0.551, "150 K": 0.851, "200 K": 1.07, "250 K": 1.23, "300 K": 1.35, "400 K": 1.51, "500 K": 1.6, "600 K": 1.65}}, "dielectric_response": {"method": "Perturbation theory in r²SCAN+rVV10 by our DFT code, on a shifted 2×2×2 mesh, with the ions' part from the harmonic modes at Γ. One soft mode can dominate that part in a cell.", "known_error": "These weren't themselves checked against measurements. In 356 oxide cells both constants were a median 2% above those of a method in VASP, whose static constant erred by about 25% against measured oxides. That one was 1.6 to 1.8 times too high for five of nine films with much La or Zr, and only 0.4 to 0.6 of the four highest measured constants, those of Nb₂O₅, SrTa₂O₆, LaLuO₃ and a bismuth borate.", "electronic_dielectric_constant": 3.01, "static_dielectric_constant": 8.19, "mean_born_charges_e": {"Al": 2.76, "N": -2.15, "O": -1.87, "Si": 3.14}}, "run_times": ["r²SCAN+rVV10 relaxation, perturbation theory with a field and Allen–Feldman sums in our DFT code (102 atoms): 379 s on 16 vCPUs (AMD EPYC)."]}